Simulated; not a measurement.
{"formula": "TiRuRhAl", "space_group": "F-43m", "property": "elastic stiffness", "method": {"name": "r²SCAN, from the stresses under strains of about 2% with the atoms relaxed, at 0 K", "program": "dft", "known_error": "In our tests of r²SCAN on semiconductors and insulators without moments, the bulk modulus was typically 6% from the measured one (167 crystals), and the shear modulus 4%, mostly too high (57)."}, "notes": ["The constants are the independent ones, in Voigt's notation.", "The first three moduli are a polycrystal's, as Hill's means of Reuss's and Voigt's bounds, and they give the sound speeds and the Debye temperature. The hydrostatic bulk modulus is a single crystal's, in the limit of zero pressure. The minimum conductivity is Cahill's estimate of what vibrations alone would carry in the same solid fully disordered, at high temperature, and isn't the crystal's.", "An elastically stable crystal can still have unstable vibrations.", "The remaining notes are on the crystal's structure and ground state.", "In an intermetallic compound, boride, carbide or silicide of a transition metal, the gap in r²SCAN can be too wide as well as too narrow."], "structure": {"cell": {"a": 6.048}, "sites": [["Ti", "4a", 0, 0, 0], ["Ru", "4c", 0.25, 0.25, 0.25], ["Rh", "4d", 0.75, 0.75, 0.75], ["Al", "4b", 0.5, 0.5, 0.5]], "relaxed_in": "r²SCAN", "starting_structure": "a calculated one from the Alexandria database"}, "values": {"bulk_modulus_GPa": 227, "shear_modulus_GPa": 135, "young_modulus_GPa": 337, "poisson_ratio": 0.25, "elastically_stable": true, "elastic_constants_GPa": {"C11": 424, "C12": 129, "C44": 127}, "density_g_per_cm3": 8.37, "hydrostatic_bulk_modulus_GPa": 227, "bulk_modulus_bounds_GPa": [227, 227], "shear_modulus_bounds_GPa": [134, 135], "universal_anisotropy_index": 0.03, "bulk_over_shear_modulus": 1.69, "young_moduli_along_x_y_z_GPa": [364, 364, 364], "linear_compressibilities_along_x_y_z_per_TPa": [1.47, 1.47, 1.47], "longitudinal_sound_speed_km_per_s": 6.97, "transverse_sound_speed_km_per_s": 4.01, "mean_sound_speed_km_per_s": 4.45, "debye_temperature_K": 552, "minimum_lattice_thermal_conductivity_W_per_m_K": 1.4}, "ground_state": {"method": "r²SCAN", "program": "dft", "energy_above_hull_meV_per_atom": 0, "magnetic_order": "none"}, "run_times": {"this_property": ["r²SCAN relaxation in a fixed cell for the elastic constants, 2 runs (4 atoms, 17×17×17 k-mesh, 5 steps): 56 to 81 s each on 16 vCPUs (AMD EPYC)."]}}